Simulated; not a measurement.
{"formula": "CuNi2(PO4)2", "space_group": "P-1", "property": "relaxed structure and formation energy", "method": {"name": "r²SCAN+U (U = 2.4 eV on Ni)", "program": "dft", "known_error": "On oxides and halides with a U in our tests, it missed measured formation enthalpies by 0.03 eV per atom and volumes by 1% on average. Its competing phases and elements may have used any of our builds. Put on one zero, their energies agreed within 0.13 meV per atom in nine of ten, but about one magnetic run in fifty ended in another state."}, "notes": ["A learned potential took the relaxation's first steps, and DFT finished it. No distortion of lower symmetry was looked for, except any that an order of spins or orbitals brings, so the crystal may be unstable against one.", "The hull is built from a list of measured and predicted phases of these elements, in the same method. Most of those were relaxed by a learned potential and then loosely by DFT, which in a few left the potential's cell as it was.", "The energies of the metals with a U, and of O₂, F₂ and Cl₂, each have a shift that is fitted to measured formation enthalpies.", "A label such as O1 counts that element's sites, in the structure's order.", "The formation energy is relative to fcc Cu, Ni's fitted energy, black P (measured enthalpies usually start from red P or else from white P, which lies higher) and O₂'s fitted energy.", "r²SCAN binds monovalent Cu in oxides too weakly against divalent Cu and the metal, by about 0.1 eV for each Cu atom in our test against measurement. So it makes Cu₂O unstable against CuO and Cu, though the real one is stable.", "Its gap is called direct or indirect in the zone of the magnetic cell, which is twice as large as the crystal's primitive cell and folds its bands.", "r²SCAN+U can choose the wrong magnetic order, or give one to a crystal that really has none."], "caution": "Some of these results are doubtful; see the notes after them.", "values": {"formation_energy_eV_per_atom": -1.906, "energy_above_hull_meV_per_atom": 13, "band_gap_eV": 1.89, "gap_is_direct": false, "least_direct_gap_eV": 2.0, "density_g_per_cm3": 4.33, "volume_Å3_per_atom": 10.93, "magnetic_order": "antiferromagnetic", "kind_of_order_is_decided_in_this_method": true, "net_moment_μB_per_formula_unit": 0.0, "dimensions_of_bonding": 3, "is_polar": false, "nearest_neighbours_Å": {"P–O": 1.51, "Cu–O": 1.91, "Ni–O": 2.0}, "neighbours": {"Cu": "4 O (2 at 1.91 and 2 at 1.99 Å) [CuO₄ square]", "Ni": "5 O at 2.00 to 2.06 Å [distorted NiO₅ trigonal bipyramid]", "P": "4 O (1 at 1.51, 1 at 1.54 and 2 at 1.56 Å)", "O1": "1 P at 1.51 Å and 1 Ni at 2.00 Å (P–O–Ni 118°)", "O2 and O3": "1 P at 1.56 Å, 1 Cu at 1.91 to 1.99 Å and 1 Ni at 2.04 to 2.05 Å", "O4": "1 P at 1.54 Å and 2 Ni at 2.02 and 2.06 Å"}, "shortest_distances_of_other_pairs_Å": {"Ni–Ni": 3.11, "Cu–Ni": 3.26}, "lowest_mixture_of_other_formulas": [{"formula": "Ni3(PO4)2", "space_group": "P2_1/c", "share_of_atoms": 0.667, "formation_energy_eV_per_atom": -1.996, "structure_is_from": "the Materials Project"}, {"formula": "Cu3(PO4)2", "space_group": "P-1", "share_of_atoms": 0.333, "formation_energy_eV_per_atom": -1.758, "structure_is_from": "the Materials Project"}], "energy_above_that_mixture_meV_per_atom": 11}, "structure": {"cell": {"a": 4.76, "b": 5.305, "c": 6.377, "alpha": 72.22, "beta": 86.86, "gamma": 68.28}, "sites": [["Cu", "1a", 0, 0, 0], ["Ni", "2i", 0.2996, 0.2464, 0.3017], ["P", "2i", 0.3586, 0.3577, 0.7738], ["O", "2i", 0.1446, 0.6621, 0.6686], ["O", "2i", 0.2411, 0.2211, -0.0044], ["O", "2i", 0.3247, 0.6424, 0.1737], ["O", "2i", 0.3956, 0.1668, 0.6256]], "relaxed_in": "r²SCAN+U (U = 2.4 eV on Ni)", "before_relaxation": {"source": "a calculated one from the Open Quantum Materials Database", "space_group": "P-1", "cell": {"a": 4.739, "b": 5.26, "c": 6.343, "alpha": 71.8, "beta": 86.2, "gamma": 68.44}, "sites": [["Cu", "1a", 0, 0, 0], ["Ni", "2i", 0.2954, 0.2435, 0.3069], ["P", "2i", 0.3591, 0.3584, 0.7739], ["O", "2i", 0.1483, 0.6668, 0.6623], ["O", "2i", 0.2395, 0.2237, 0.0005], ["O", "2i", 0.3212, 0.6412, 0.1781], ["O", "2i", 0.3889, 0.1606, 0.6294]]}}, "notes_on_the_results": {"notes": ["Through its 4 O, Cu shares corners with 4 Ni and 4 P. Through its 5 O, Ni shares an edge with 1 Ni, and corners with 2 Cu and 5 P. Through its 4 O, P shares corners with 2 Cu and 5 Ni.", "The crystal lies 13 meV per atom above another structure of this formula, one from the Materials Project in space group P2_1/c. That structure has a formation energy of −1.919 eV per atom and 10.9 Å³ per atom, and is listed with 26 atoms in its primitive cell. On its own mesh of k-points, that structure's gap is 1.7 eV in r²SCAN+U (a full calculation may find another magnetic order, and a gap that differs by about 1 eV). The Materials Project or the COD lists a sample in that space group.", "Occupations of the d shells' natural orbitals, out of 1 for each spin, with U = 2.4 eV on Ni: Ni, majority 1.00 × 4, 0.99 and minority 1.00 × 3, 0.13, 0.09.", "The crystal has moments on Cu, which has no U, and in our tests on such compounds the gap in r²SCAN+U was typically a third of HSE06's."]}, "run_times": {"relaxation_and_ground_state": ["The learned potential PET-OMat, first guess at the structure, which DFT may not use (13 atoms): 12 s on 4 vCPUs (AMD EPYC).", "r²SCAN+U single point, 9 runs (13 atoms): from 8 s (75 k-points, light settings) to 25 s (75 k-points, spin-polarised, light settings) on 4 vCPUs (AMD EPYC), summing to 2.5 min.", "r²SCAN+U single point, 18 runs (spin-polarised): from 8 s (26 atoms, 36 k-points, light settings) to 78 s (26 atoms, 168 k-points) on 16 vCPUs (AMD EPYC), summing to 5.5 min.", "r²SCAN+U relaxation, 3 runs (spin-polarised): from 22 s (13 atoms, 75 k-points, 6 steps) to 1.8 min (26 atoms, 168 k-points, 5 steps) on 16 vCPUs (AMD EPYC), summing to 3.0 min.", "r²SCAN+U single point with band energies, 2 runs (26 atoms, 168 k-points, spin-polarised): 56 s (bands at 59 k-points) and 81 s (bands at 159 k-points) on 16 vCPUs (AMD EPYC).", "Together these used 3.1 vCPU-hours."]}}